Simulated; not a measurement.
{"formula": "Ca3PCl3", "space_group": "Pm-3m", "property": "band gap", "method": {"name": "HSE06, without phonons or spin–orbit coupling, but for the values that name the coupling", "program": "dft", "known_error": "In our tests on 150 semiconductors to which it gave 1 to 4 eV, HSE06 missed the measured gap by 0.3 eV on average, and was up to about 1 eV too narrow in ionic ones."}, "caution": "The crystal's structure or ground state is in some doubt; see the notes after the results.", "structure": {"cell": {"a": 5.655}, "sites": [["Ca", "3c", 0, 0.5, 0.5], ["P", "1b", 0.5, 0.5, 0.5], ["Cl", "3d", 0.5, 0, 0]], "relaxed_in": "r²SCAN+rVV10", "starting_structure": "a measured one from the Crystallography Open Database"}, "values": {"band_gap_eV": 2.75, "gap_type": "direct", "valence_top_at": "Γ", "conduction_bottom_at": "Γ", "least_direct_gap_eV": 2.75, "band_gap_with_spin_orbit_eV": 2.74}, "ground_state": {"method": "r²SCAN+rVV10", "program": "dft", "energy_above_hull_meV_per_atom": 0, "band_gap_eV": 2.11, "magnetic_order": "none"}, "notes_on_the_results": {"notes": ["The gap with spin–orbit coupling is HSE06's, less the 0.01 eV that the coupling takes from the gap in r²SCAN on this structure.", "The remaining notes are on the crystal's structure and ground state.", "Learned potentials relaxed some other structures of this formula and put them higher, and DFT didn't calculate them, so one may still be lower."]}, "run_times": {"this_property": ["HSE06 single point with band energies (7 atoms, 54 k-points, bands at 1 k-point): 9 s on 16 vCPUs (AMD EPYC).", "r²SCAN single point, 2 runs (7 atoms): 4 s (54 k-points) and 5 s (256 k-points) on 4 vCPUs (AMD EPYC).", "r²SCAN single point with band energies, 2 runs (7 atoms, 54 k-points): 6 s (bands at 2 k-points) and 9 s (bands at 36 k-points) on 4 vCPUs (AMD EPYC).", "r²SCAN+SOC single point with band energies (7 atoms, 54 k-points, with a search for the band edges over many further k-points): 5 s on 16 vCPUs (Intel Xeon).", "Together these used 5.3 vCPU-minutes.", "Of these, the runs added for a study of the band edges with spin–orbit coupling (methods run: r²SCAN, r²SCAN+SOC) used 2.9 vCPU-minutes.", "A calculation may also rest on runs that weren't added for it."]}}